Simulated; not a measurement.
{"material": "Pbca HfO₂(010) on Fm-3m ZrN(100)", "what": "A dielectric film's permittivity, and the inverse capacitance of its ideal interface, calculated in r²SCAN+rVV10", "check_against_measurements": "The interface capacitance from this method failed its check against measurements, so it is only an ideal, abrupt interface's and shouldn't be taken for a real device's. On six measured capacitors it did worse than guessing, being about 60 m²/F too low for two of amorphous Al₂O₃, for which sapphire stood in, and from 7 too low to 9 too high for the others. The permittivities were far better than guessing, but also missed the bars that were set beforehand: the static one through a few crystals with soft modes, and the electronic one narrowly.", "cell": {"method": "Both lattices are from r²SCAN+rVV10 in VASP, and the electrode is strained to fit the film. This is the pair's smallest fit, whose faces needn't be those that would grow. The learned potential PET-MAD, with D3's dispersion, relaxed 32 placings and chose the endings and how the two lie. r²SCAN+rVV10 in our DFT code then relaxed the stack to 0.01 eV/Å, within any symmetry that it nearly had, and with the electrode's last 3 Å held where that potential left it. The DFT runs have no spin. It wasn't searched for unstable modes, and nothing tests whether the two would react.", "film": {"bulk_lattice_lengths_A": [5.037, 9.968, 5.214], "atoms": 144, "thickness_between_outer_atoms_A": 29.5, "plane_at_the_interface_before_relaxing": "4 O"}, "electrode": {"bulk_lattice_lengths_A": [4.58, 4.58, 4.58], "atoms": 50, "thickness_between_outer_atoms_A": 9.4, "plane_at_the_interface_before_relaxing": "5 Zr and 5 N", "strain_in_the_plane": "+1.8% and −1.6%"}, "shortest_distance_across": "2.10 Å, from the electrode's Zr to the film's O"}, "definitions": "The permittivity is along the film's normal. For a film of thickness t, 1/C per area is t/(ε ε₀) plus this one interface's inverse capacitance, and a capacitor's other interface adds its own. t counts from where the film would begin if all its atoms had the density of its middle, and each Å by which that plane is moved into the film adds 11.29/ε m²/F. A negative value only means that the film acts thinner than t. The added oxide thickness is the same quantity in Å of SiO₂. The electrode's imperfect screening is included. A small part of that, the Fermi level's rise within its bands, was worked out from its levels outside the program. Here t counts from 1.68 Å above the electrode's highest atom. Our DFT code's own output counts t from the input's dielectric_boundary, midway between the two sides, and lacks that small part, so it prints another value.", "with_relaxed_ions": {"method": "r²SCAN+rVV10, on 4×4 k-points with 0.15 eV of Gaussian smearing. A charged sheet over the film draws in 3×10¹² electrons per cm², and the values come from a straight line through the potential's change in the film. The ions relax in its field, at 0 K, with the film free along its normal and in shear but clamped in its plane. Constant forces cancel those that the first relaxation left.", "program": "Our DFT code (PAW, 500 eV)", "known_error": "The permittivity was a median of 4% from measurements at room temperature, on 39 crystals, but four of the five measured above 30 came out 18 to 110% too high. The inverse capacitance failed its check, and in trials on about 40 stacks a thicker film, a tighter relaxation or an electrode's finer k-mesh moved it by up to 0.8 m²/F, but for one that then fell into another structure.", "errors_from_the_lines_bend_and_any_leak_alone": {"permittivity": 0.06, "inverse_capacitance_m2_per_F": 0.02}, "static_permittivity": 22.6, "inverse_interface_capacitance_m2_per_F": 0.7, "added_oxide_thickness_A": 0.2}, "with_frozen_ions": {"method": "r²SCAN+rVV10, on 4×4 k-points with 0.15 eV of Gaussian smearing. A charged sheet over the film draws in 3×10¹² electrons per cm², and the values come from a straight line through the potential's change in the film. The ions are frozen.", "program": "Our DFT code (PAW, 500 eV)", "known_error": "The permittivity was 5% too high on average, against 36 measured crystals. This inverse capacitance wasn't compared with measurements. A k-mesh twice as fine moved it by up to 0.3 m²/F on ten electrodes. VASP repeated it within 0.5 on five of the six stacks that had a value in both codes.", "errors_from_the_lines_bend_and_any_leak_alone": {"permittivity": 0.003, "inverse_capacitance_m2_per_F": 0.02}, "electronic_permittivity": 4.88, "inverse_interface_capacitance_m2_per_F": 1.0, "added_oxide_thickness_A": 0.4}, "bulk_crystal": {"method": "The dielectric response of the film's bulk crystal in r²SCAN+rVV10, along the film's normal, at 0 K and in a fixed cell", "program": "our DFT code", "known_error": "Against measurements, the electronic value was 5% too high on average (41 crystals). The static one was a median of 5% off (43), but up to 60% too high where a mode is soft, and over three times too high in rutile.", "pressure_at_this_lattice_GPa": 1.1, "static_permittivity": 22.4, "electronic_permittivity": 4.88}, "structure": {"about": "As relaxed above. The first 144 atoms are the film's.", "cell_in_the_plane_A": [[5.037, 5.214], [-5.037, 5.214]], "symbols": "O O Hf Hf O O O O Hf Hf O O O O Hf Hf O O O O Hf Hf O O O O Hf Hf O O O O Hf Hf O O O O Hf Hf O O O O Hf Hf O O O O Hf Hf O O O O Hf Hf O O O O Hf Hf O O O O Hf Hf O O O O Hf Hf O O O O Hf Hf O O O O Hf Hf O O O O Hf Hf O O O O Hf Hf O O O O Hf Hf O O O O Hf Hf O O O O Hf Hf O O O O Hf Hf O O O O Hf Hf O O O O Hf Hf O O O O Hf Hf O O Zr N Zr N Zr N Zr N Zr N Zr N Zr N Zr N Zr N Zr N Zr N Zr N Zr N Zr N Zr N Zr N Zr N Zr N Zr N Zr N Zr N Zr N Zr N Zr N Zr N", "positions_A": "-0.42 9.37 46.68; 2.10 3.11 46.68; -1.28 7.88 45.70; 1.24 4.60 45.70; -2.49 6.13 44.88; 0.03 1.13 44.88; 2.62 3.65 44.28; 0.10 8.83 44.28; 1.33 2.10 43.45; -1.19 5.16 43.45; 0.70 0.37 42.51; -1.82 6.89 42.50; 3.24 4.30 41.69; 0.72 2.97 41.69; -1.17 7.73 40.75; 1.35 4.74 40.75; 0.05 6.17 39.83; -2.47 6.30 39.83; 0.07 3.69 39.36; 2.59 3.57 39.37; 1.30 2.14 38.45; -1.22 5.12 38.45; -3.11 5.58 37.51; -0.59 6.89 37.51; 4.44 4.29 36.70; 1.92 2.97 36.70; -1.22 7.72 35.76; 1.30 4.75 35.76; -2.44 6.18 34.84; 0.08 1.08 34.84; 2.57 3.69 34.37; 0.05 8.78 34.37; 1.35 2.14 33.45; -1.17 5.11 33.45; -4.32 5.58 32.51; -1.80 6.89 32.51; 3.24 4.28 31.70; 0.72 2.97 31.70; -1.17 7.72 30.76; 1.35 4.75 30.76; 0.05 6.17 29.84; -2.46 6.29 29.84; 0.08 3.69 29.37; 2.60 3.57 29.37; 1.30 2.14 28.45; -1.22 5.11 28.45; -3.11 5.57 27.52; -0.58 6.89 27.51; 4.45 4.28 26.70; 1.93 2.97 26.70; -1.21 7.71 25.76; 1.31 4.75 25.76; -2.44 6.17 24.86; 0.07 1.09 24.85; 2.58 3.69 24.38; 0.06 8.77 24.37; 1.35 2.15 23.48; -1.16 5.09 23.45; 0.76 0.35 22.59; -1.81 6.89 22.56; 3.24 4.28 21.71; 0.72 3.01 21.72; -1.21 7.67 20.80; 1.42 4.73 20.72; 0.08 6.30 19.81; -2.34 6.08 20.02; 0.12 3.77 19.30; 2.56 3.41 19.50; 1.48 2.95 17.77; -1.29 5.21 18.55; -2.50 6.48 17.42; 0.36 5.72 17.39; -0.42 4.15 46.68; -2.94 3.11 46.68; -1.28 2.67 45.70; -3.80 4.60 45.70; 2.55 6.13 44.88; 0.03 6.35 44.88; -2.42 3.65 44.28; 0.10 3.62 44.28; 1.33 7.31 43.45; 3.85 5.16 43.45; 0.70 5.59 42.51; -1.82 1.68 42.50; -1.80 4.30 41.68; 0.72 8.18 41.69; -1.17 2.52 40.75; -3.69 4.74 40.75; 0.05 0.96 39.83; 2.57 6.30 39.83; 0.07 8.90 39.36; -2.45 3.57 39.37; 1.30 7.36 38.45; 3.81 5.12 38.45; 1.92 5.58 37.51; -0.59 1.68 37.51; -0.59 4.29 36.70; 1.92 8.19 36.70; -1.22 2.51 35.76; -3.74 4.75 35.76; 2.59 6.18 34.84; 0.08 6.30 34.84; -2.47 3.69 34.37; 0.05 3.57 34.37; 1.35 7.36 33.45; 3.87 5.11 33.45; 0.72 5.58 32.51; -1.80 1.68 32.51; -1.80 4.28 31.70; 0.72 8.19 31.70; -1.17 2.50 30.76; -3.69 4.75 30.76; 0.05 0.96 29.84; 2.57 6.29 29.84; 0.08 8.90 29.37; -2.44 3.57 29.38; 1.30 7.36 28.46; 3.82 5.11 28.45; 1.94 5.58 27.51; -0.59 1.68 27.52; -0.58 4.28 26.70; 1.93 8.18 26.70; -1.22 2.51 25.77; -3.74 4.74 25.76; 2.61 6.18 24.81; 0.09 6.29 24.83; -2.46 3.67 24.38; 0.06 3.57 24.38; 1.35 7.34 23.42; 3.88 5.11 23.45; 0.70 5.58 22.47; 3.20 6.83 22.40; -1.78 4.20 21.75; 0.70 8.18 21.70; -1.06 2.50 20.72; -3.66 4.74 20.84; 0.08 0.93 20.05; 2.64 6.17 19.47; 0.13 8.90 19.28; -2.39 3.53 19.31; 1.28 7.42 18.47; 4.20 5.30 18.41; 2.96 4.31 17.23; -0.31 1.77 17.43; 1.37 8.40 6.20; 2.38 6.31 6.00; 2.38 6.31 8.38; 0.36 5.27 8.35; 1.37 8.40 10.63; 2.37 6.31 10.66; 2.37 6.34 12.93; 1.36 8.40 12.95; 1.36 8.44 15.27; 2.38 6.33 15.16; -0.65 2.14 6.20; -4.67 5.27 6.00; -4.68 5.27 8.38; 3.38 4.22 8.35; -0.64 2.14 10.65; -4.68 5.27 10.66; -4.68 5.26 12.93; -0.66 2.14 12.99; -0.69 2.11 15.30; -4.69 5.25 15.21; 0.36 5.27 6.20; 1.37 3.18 6.00; 1.37 3.18 8.38; -0.64 2.14 8.35; 0.36 5.26 10.66; 1.36 3.18 10.68; 1.35 3.18 12.99; 0.36 5.28 12.97; 0.36 5.34 15.28; 1.32 3.16 15.44; 3.38 4.22 6.20; -0.64 7.35 6.00; -0.65 7.35 8.38; -2.66 6.31 8.35; 3.37 4.23 10.65; -0.65 7.35 10.66; -0.64 7.35 12.92; 3.38 4.23 12.93; 3.38 4.21 15.18; -0.66 7.38 15.14; -2.66 6.31 6.20; -1.65 4.22 6.00; -1.65 4.22 8.38; 1.37 8.39 8.35; -2.67 6.31 10.66; -1.65 4.22 10.67; -1.66 4.23 12.96; -2.66 6.30 12.95; -2.66 6.29 15.23; -1.65 4.24 15.30"}, "run_times": ["structure search with the learned potential PET-MAD and D3 (194 atoms): 341 s on 16 vCPUs (Intel Xeon).", "r²SCAN+rVV10 relaxation of the stack in our DFT code (194 atoms): 1,654 s on 32 vCPUs (AMD EPYC).", "r²SCAN+rVV10 gating of the stack with frozen ions in our DFT code (194 atoms): 1,481 s on 32 vCPUs (AMD EPYC).", "r²SCAN+rVV10 gating of the stack with relaxed ions in our DFT code (194 atoms): 6,139 s on 60 vCPUs (Intel Xeon).", "r²SCAN+rVV10 dielectric response of the bulk crystal in our DFT code (24 atoms): 160 s on 16 vCPUs (AMD EPYC)."]}